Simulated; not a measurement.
{"formula": "Ga7AlP8", "space_group": "F-43m", "property": "effective masses", "method": {"name": "r²SCAN without spin–orbit coupling or phonons, as the bare bands' conductivity masses, averaged over each edge's carriers at 300 K", "program": "The DFT code and BoltzTraP2 26.3.1", "known_error": "In our tests against HSE06 with spin–orbit coupling, r²SCAN's mean masses were 8% off for the electrons of 12 semiconductors and 13% off for the holes of nine, which were mostly too light."}, "notes": ["The distance to the next band is the least at one k-point, among the states within 0.1 eV of the edge.", "Spin–orbit coupling splits a degenerate valence top, and in our tests on nine cubic crystals made the holes' density-of-states mass 1.8 times lighter.", "The calculated cell is nearly 8 copies of a smaller one. That folds the bands, so the next band can be the same one, brought from another wavevector.", "The remaining notes are on the crystal's structure and ground state.", "The gap in r²SCAN is typically 20 to 30% too narrow, by our tests."], "structure": {"cell": {"a": 10.912}, "sites": [["Ga", "4a", 0, 0, 0], ["Ga", "24g", 0.0001, 0.25, 0.25], ["Al", "4b", 0.5, 0.5, 0.5], ["P", "16e", 0.375, 0.375, 0.375], ["P", "16e", 0.875, 0.875, 0.875]], "relaxed_in": "r²SCAN", "starting_structure": "an ordered model of a disordered alloy, made by putting other elements into a structure from the Materials Project or the Crystallography Open Database and relaxing it with the learned potential PET-OMat"}, "values": {"electron_mass_mₑ": 0.36, "electron_density_of_states_mass_mₑ": 1.3, "effective_density_of_conduction_states_at_300_K_per_cm3": 3.8e+19, "distance_to_the_next_conduction_band_eV": 0.0, "hole_mass_mₑ": 0.43, "hole_density_of_states_mass_mₑ": 1.5, "effective_density_of_valence_states_at_300_K_per_cm3": 4.6e+19, "distance_to_the_next_valence_band_eV": 0.0}, "ground_state": {"method": "r²SCAN", "program": "dft", "energy_above_hull_meV_per_atom": 2, "magnetic_order": "none"}, "notes_on_the_results": {"notes": ["Three bands meet at the valence top."]}, "run_times": {"this_property": ["r²SCAN single point with band energies, 2 runs (16 atoms, 3×3×3 k-mesh): 5 s (bands at 1 k-point) and 13 s (bands at 16 k-points) on 4 vCPUs (AMD EPYC).", "r²SCAN single point with band energies, 5 runs (16 atoms, 3×3×3 k-mesh): from 9 s (bands at 80 k-points) to 33 s (bands at 320 k-points) on 16 vCPUs (AMD EPYC), summing to 2.1 min.", "BoltzTraP2, band interpolation and Boltzmann transport (16 atoms, 13 bands, 488 irreducible k-points): 16 s on 4 vCPUs (AMD EPYC).", "Together these used 36 vCPU-minutes."]}}